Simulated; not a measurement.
{"property": "binding of a point defect to a dislocation", "host": "Si", "host_structure": "diamond-cubic", "dislocation": "Frank partial of interstitial type", "burgers_vector": "1/3⟨111⟩, 3.14 Å long", "line": "⟨110⟩", "fault_plane": "{111}", "form": "5/7 ring, with every atom fourfold (rings as seen along the line)", "defect": "N in place of Si", "series": ["Substitutes for Si, and its vacancy, at the Frank partial of interstitial type in Si, by defect", "N in place of Si at the dislocations of Si, by dislocation", "Substitutional N at the Frank partial of interstitial type in diamond-cubic elements, by host"], "definition": "The defect's energy in the perfect crystal less that at its best place found at the core, each over the same cell without it, so that a positive value means attraction. The defect is defined by the atoms added and removed, and may take any shape. The main value has the Fermi level at the middle of each method's own gap, and on each side the charge that HSE06 makes stable there, among those found. The cores' own bands keep their filling.", "cell": "A periodic cell of 624 atoms, 15.4 Å long along the line, has two straight dislocations of opposite sign, joined by a ribbon of extrinsic stacking fault. Each lies 19 Å from the nearest other, and the cell was strained to cancel its mean stress, except along the line. One dislocation takes the defect.", "method": "Plane-wave PAW DFT in our DFT code, at 0 K, with no vibrations or spin–orbit coupling. Every run has a cutoff of 330 eV (the middle of its fade, and below the program's default for many elements) and Gaussian smearing of 0.01 eV. r²SCAN relaxed the structures, at its own lattice. The values in HSE06 and a dielectric-dependent r²SCAN hybrid (8.5% exact exchange, which is 1/ε∞ in r²SCAN) are single points on those. Each supercell's energy follows our DFT code's search for lower electronic states, magnetic ones included. The reference is a perfect supercell of 576 atoms with the same length along the line. Forces are under 0.02 eV/Å, at the k-point (¼, ¼, ¼). Charged cells have Kumagai and Oba's correction, with r²SCAN's static permittivity (a mean of 11.7), and the two cells are aligned by the potential at the atoms farthest from the cores. A charge counts only where our own test finds its carriers bound to the defect, and not spread through the cell or along a core. A carrier that only a hybrid's own relaxation would trap is missed.", "search": "At the core the learned potential PET-MAD made 66 relaxations, from unlike sites and from random leaps. At each charge of the main search another learned potential relaxed 46 starts. DFT relaxed 11 structures: the lowest of those and some sites picked for their strain or bonding, and at other charges its own lowest. The perfect crystal was searched likewise, with 10 in DFT.", "known_errors": "This kind of calculation missed its small check against measurements. In Si, r²SCAN binds neutral O 44% and neutral B 90% more strongly than measured, and neutral Au 53% more weakly, though measurements average over sites. A weaker check of sites, mostly against images of nitride alloys, passed with 9 of 10: in eight cases in GaN, AlN and diamond (four from one experiment) r²SCAN puts the solute on the observed side of the core, as its size alone would, and in GaN it picks the dislocation that gathers more Al, but not the one that gathers more Mg. Binding energies in other hosts, and the charge levels, are unchecked. In 15 repeats, a cell with 1.8 times the atoms changed r²SCAN's binding by 0.025 eV (3%) on average, and by up to 0.08 eV (20%) for a charged dopant in GaAs. In 5, a longer line changed it by 0.016 eV (1%) on average. In 29 random cases, two searches from different seeds, one twice as wide and neither with exchanges of atoms, gave main values within 0.05 eV in 25. For a vacancy and an interstitial in SiC they differed by 0.6 and 0.7 eV (19 and 66%). In 6 cases the energy at some charge differed by over 0.1 eV, so the other charges and the levels are less sure. On 67 bindings in 14 semiconductors, r²SCAN in VASP differed by 0.024 eV (2%) on average, and at most by 0.18 eV (43%), for Cu in InP. That leaves out five in which VASP ended in another spin state, and those in which it gave no value. In 58 tests of r²SCAN, PBEsol and RPBE on small cells, these settings gave forces within 0.5% of those at 600 eV with the default cores.", "charge": {"at_the_core": 0, "in_the_perfect_crystal": 0}, "binding_energy_eV": {"r²SCAN": 2.43, "HSE06": 2.47, "dielectric-dependent r²SCAN hybrid": 2.49}, "agreement": "All find attraction. They span 0.06 eV, or 2% of their mean size.", "second_code": {"about": "r²SCAN single points on the same structures and k-points, in VASP at 520 eV with its own PAW files and from the same starting moments, with the charge 0 on both sides.", "binding_eV": {"VASP": 2.46, "our DFT code": 2.43}}, "by_charge": {"+1": {"r²SCAN at the core": "3 Si at 1.77–1.79 Å, 0.0 μB", "r²SCAN in the perfect crystal": "4 Si at 2.02–2.03 Å, 0.0 μB", "binding_eV": {"r²SCAN": 2.35, "HSE06": 2.28}}, "0": {"r²SCAN at the core": "3 Si at 1.77–1.79 Å, 1.0 μB", "r²SCAN in the perfect crystal": "3 Si at 1.84 Å, 1.0 μB", "binding_eV": {"r²SCAN": 2.43, "HSE06": 2.47}}, "−1": {"r²SCAN at the core": "3 Si at 1.77–1.78 Å, 0.0 μB, but not stable while the clean core is neutral, so the core itself may hold these carriers", "r²SCAN in the perfect crystal": "3 Si at 1.82–1.83 Å, 0.0 μB"}, "−3": {"r²SCAN at the core": "not calculated", "r²SCAN in the perfect crystal": "leaves electrons in a band"}}, "charge_levels": {"about": "Transitions between the charges that count, in eV above the perfect crystal's valence edge, so with no shallow, hydrogen-like ones. HSE06 has only the charges that r²SCAN makes stable in or near its gap, at the core or in the crystal. The core's are given only within the window in which the clean core stays neutral, as judged by the clean array's bands and by opening a bond to trap two carriers.", "r²SCAN": {"crystal's_gap": 0.77, "in_the_perfect_crystal": {"+1/0": 0.14, "0/−1": 0.68}, "window": [0.16, 0.42], "at_the_core": "none found", "binding_eV_with_the_Fermi_level_at_the_window's_ends": [2.43, 2.43]}, "HSE06": {"crystal's_gap": 1.15, "in_the_perfect_crystal": {"+1/0": 0.45, "0/−1": 0.94}, "window": [0.19, 0.8], "at_the_core": {"+1/0": 0.26}, "binding_eV_with_the_Fermi_level_at_the_window's_ends": [2.28, 2.48]}}, "by_place": {"about": "r²SCAN's binding at each unlike place that it relaxed, with the charge +1 there and in the perfect crystal. It leaves out 1 where the defect didn't hold that charge or the other dislocation changed, which may be lower.", "columns": ["x from the core's middle (Å)", "y", "the clean site's volume (% over the crystal's)", "nearest atoms", "binding (eV)"], "rows": [[1.1, 1.2, -3.9, "3 Si at 1.77–1.79 Å", 2.35], [3.0, -1.5, -11.2, "4 Si at 1.90–1.97 Å", 2.29], [3.0, 0.6, -11.9, "4 Si at 1.91–1.97 Å", 2.28], [0.1, -0.8, -2.9, "3 Si at 1.80–1.84 Å", 1.14], [8.1, 10.1, 0.0, "4 Si at 1.98–2.05 Å", 0.04, "between the dislocations"]]}, "structures_in_r²SCAN": {"about": "Of the main states. Atoms are given in Å from the guest, with z along the line, and at the core y normal to {111}. The crystal's nearest neighbours are 2.36 Å apart. A Löwdin charge depends on its basis, and suits only a comparison of the two places.", "clean_core": {"period_ang": 3.85, "in_7.70_ang_of_line": {"rings_of_3_4_5_or_7_atoms": {"5": 4, "7": 6}, "atoms_without_their_four_usual_neighbours": {}}, "shortest_and_longest_bonds_ang": {"Si–Si": [2.26, 2.54]}, "least_and_greatest_bond_angle_deg": [86, 133]}, "at_the_core": {"ang_from_the_core's_middle": 1.7, "side": "the extra half-plane's (compressed)", "clean_site's_Voronoi_volume_percent_over_the_crystal's": -3.9, "clean_site's_neighbours": {"Si": 4}, "electron's_potential_energy_at_the_clean_site_over_the_far_atoms'_eV": 0.23, "nearest_atoms": "3 Si at 1.77–1.79 Å", "ang_off_its_site": 0.84, "host_atoms_that_moved_over_0.3_bonds": 0, "Lowdin_charge_e": -0.91, "moment_added_to_the_cell_muB": 1.0, "guest's_Hirshfeld_moment_muB": 0.01, "atoms": ["N 0.00 0.00 0.00", "Si 1.68 -0.41 -0.35", "Si -0.47 1.71 -0.15", "Si -0.80 -1.20 1.05", "Si -0.40 -0.25 3.22", "Si 1.82 -2.69 -0.43", "Si 2.91 0.29 1.48", "Si 1.51 3.09 -0.23", "Si -1.80 2.44 1.69", "Si -1.12 -1.78 -2.81", "Si 0.63 -3.13 1.50", "Si 2.67 0.29 -2.32", "Si -1.74 2.31 -2.07", "Si -2.82 -2.22 0.14", "Si 1.89 -0.48 3.37", "Si 0.65 -3.25 -2.36", "Si 2.73 2.57 1.68", "Si -0.61 2.02 3.63"]}, "in_the_perfect_crystal": {"nearest_atoms": "3 Si at 1.84 Å", "ang_off_its_site": 0.58, "host_atoms_that_moved_over_0.3_bonds": 0, "Lowdin_charge_e": -0.86, "moment_added_to_the_cell_muB": 1.0, "guest's_Hirshfeld_moment_muB": 0.07, "relaxation_volume_from_the_cell's_pressure_ang3": -18.7, "atoms": ["N 0.00 0.00 0.00", "Si -1.64 -0.78 -0.33", "Si 1.11 -0.78 1.25", "Si 0.19 1.80 -0.33", "Si 1.47 -1.04 -2.55", "Si 0.24 -0.17 3.36", "Si -3.04 -0.17 1.48", "Si -0.85 2.92 1.48", "Si -0.80 2.80 -2.30", "Si -2.91 -0.18 -2.30", "Si -1.84 -3.20 -0.46", "Si 2.40 2.80 -0.46", "Si 1.32 -3.20 1.36", "Si 3.46 -0.18 1.36", "Si -3.08 2.18 1.50", "Si 0.25 2.18 3.42", "Si -1.97 -0.96 3.42"]}}, "run_times": ["r²SCAN relaxation of the host alone in the dipole's cell, with a search for lower electronic states, in our DFT code (624 atoms): 403 s on 32 vCPUs (AMD EPYC).", "a search of a defect's sites and shapes, with the learned potential PET-MAD, 2 runs (576 to 624 atoms): 281 to 422 s each on 16 vCPUs (AMD EPYC).", "r²SCAN relaxation of the defect in the dipole's cell, with a search for lower electronic states, in our DFT code, 11 runs (624 atoms): 627 to 3,350 s each on 32 vCPUs (AMD EPYC, Intel Xeon).", "relaxations with a learned potential, and not DFT, 8 runs (576 to 624 atoms): 5 to 13 s each on one shared H100.", "r²SCAN relaxation of the host after the guest has left, in the dipole's cell, with a search for lower electronic states, in our DFT code, 3 runs (624 atoms): 31 to 33 s each on one H100.", "HSE06 single point of the defect in the dipole's cell, with a search for lower electronic states, in our DFT code, 3 runs (624 atoms): 52 to 55 s each on one H200.", "HSE06 single point of the host alone in the dipole's cell, with a search for lower electronic states, in our DFT code (624 atoms): 51 s on one H200.", "r²SCAN relaxation of carriers that the clean core traps, in the dipole's cell, with a search for lower electronic states, in our DFT code, 2 runs (624 atoms): 420 to 443 s each on 32 vCPUs (AMD EPYC).", "dielectric-dependent r²SCAN hybrid single point of the defect in the dipole's cell, with a search for lower electronic states, in our DFT code (624 atoms): 74 s on one H200.", "dielectric-dependent r²SCAN hybrid single point of the host alone in the dipole's cell, with a search for lower electronic states, in our DFT code (624 atoms): 70 s on one H100.", "r²SCAN relaxation of the host alone in the perfect supercell, with a search for lower electronic states, in our DFT code (576 atoms): 321 s on 32 vCPUs (AMD EPYC).", "r²SCAN relaxation of the defect in the perfect supercell, with a search for lower electronic states, in our DFT code, 9 runs (576 atoms): 474 to 1,678 s each on 32 vCPUs (AMD EPYC, Intel Xeon).", "r²SCAN relaxation of the defect in the perfect supercell, with a search for lower electronic states, in our DFT code (576 atoms): 26 s on one H100.", "HSE06 single point of the defect in the perfect supercell, with a search for lower electronic states, in our DFT code, 3 runs (576 atoms): 45 to 51 s each on one H200.", "HSE06 single point of the host alone in the perfect supercell, with a search for lower electronic states, in our DFT code (576 atoms): 47 s on one H100.", "dielectric-dependent r²SCAN hybrid single point of the defect in the perfect supercell, with a search for lower electronic states, in our DFT code (576 atoms): 61 s on one H200.", "dielectric-dependent r²SCAN hybrid single point of the host alone in the perfect supercell, with a search for lower electronic states, in our DFT code (576 atoms): 56 s on one H200."]}